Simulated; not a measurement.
{"formula": "C13H18N2OS", "space_group": "Cc", "property": "orbital make-up of the electronic states", "method": {"name": "r²SCAN+rVV10, with Löwdin's projections of the states", "program": "our DFT code", "known_error": "In our tests on 61 crystals, our DFT code and VASP agreed within 0.05 eV on a centre and 1 point on a share nine times in ten, but another choice of orbitals often changes a share by 10 to 60% of itself, and typically moves a centre by 0.1 eV, or by 0.3 for an early metal's d and 0.7 for a metal's p."}, "notes": ["Our DFT code projects the states on free atoms' orbitals, made orthogonal by Löwdin's method, and our own script averages over energy, so counts and shares are approximate.", "A shell's centre is the mean energy of the middle 80% of its filled states, over all its element's atoms, and its marks are the means around their 10% and 90% points. Its count includes its share of the bonds, so a formally empty shell has one too.", "Energies are from the valence-band top, and states are counted down to −12 eV. A shell may have gaps between its marks, so its centre is a mean and needn't be a level. Weight in a distant band can pull a mark far out, and the centre too.", "The shares of the highest filled and the lowest empty state are means over any states that are degenerate with them. Those within 0.3 eV can differ, since a flatter band nearby can outweigh that state.", "The rest of the states lies in shells that aren't named, such as most elements' outer s, or in no orbital, as between the atoms.", "The remaining notes are on the crystal's structure and ground state.", "In a crystal of molecules, the gap in r²SCAN+rVV10 was typically 35 to 45% narrower than by G₀W₀ in our tests."], "caution": "Some of these results are doubtful; see the notes after them.", "values": {"filled_shells": {"C 2p": {"electrons_per_atom": 2.8, "centre_eV": -5.47, "lower_mark_eV": -9.6, "upper_mark_eV": -2.2}, "H 1s": {"electrons_per_atom": 0.7, "centre_eV": -5.83, "lower_mark_eV": -10.0, "upper_mark_eV": -3.1}, "O 2p": {"electrons_per_atom": 4.2, "centre_eV": -5.0, "lower_mark_eV": -8.5, "upper_mark_eV": -1.5}, "N 2p": {"electrons_per_atom": 3.4, "centre_eV": -5.74, "lower_mark_eV": -10.2, "upper_mark_eV": -0.7}, "S 3p": {"electrons_per_atom": 4.4, "centre_eV": -1.5, "lower_mark_eV": -5.2, "upper_mark_eV": -0.3}}, "shares_within_0.3_eV_of_the_valence_band_top_percent": {"C 2p": 46, "S 3p": 22, "N 2p": 17, "O 2p": 12, "H 1s": 2, "the rest": 2}, "shares_within_0.3_eV_of_the_conduction_band_bottom_percent": {"C 2p": 70, "N 2p": 9, "S 3p": 7, "H 1s": 4, "O 2p": 1, "the rest": 9}, "shares_of_the_highest_filled_state_percent": {"C 2p": 39, "S 3p": 30, "N 2p": 16, "O 2p": 10, "H 1s": 2, "the rest": 2}, "shares_of_the_lowest_empty_state_percent": {"C 2p": 69, "N 2p": 8, "S 3p": 7, "H 1s": 6, "O 2p": 2, "the rest": 9}}, "structure": {"cell": {"a": 10.325, "b": 14.344, "c": 8.88, "beta": 111.81}, "sites": [["C", "4a", 0, 0.0125, 0], ["C", "4a", 0.0083, 0.3075, 0.4409], ["C", "4a", 0.0234, 0.1075, 0.9846], ["C", "4a", 0.0859, 0.0347, 0.6376], ["C", "4a", 0.0933, 0.3092, 0.7463], ["C", "4a", 0.128, 0.1541, 0.1066], ["C", "4a", 0.1377, 0.3628, 0.4521], ["C", "4a", 0.1902, 0.0117, 0.2617], ["C", "4a", 0.2106, 0.1069, 0.2472], ["C", "4a", 0.2561, 0.3449, 0.614], ["C", "4a", 0.2953, 0.4089, 0.8883], ["C", "4a", 0.3943, 0.1117, 0.5051], ["C", "4a", 0.4706, 0.1733, 0.0884], ["H", "4a", 0.0285, 0.2326, 0.4344], ["H", "4a", 0.0675, 0.3277, 0.8504], ["H", "4a", 0.0699, 0.1084, 0.6487], ["H", "4a", 0.1148, 0.4376, 0.4405], ["H", "4a", 0.1225, 0.2351, 0.758], ["H", "4a", 0.1481, 0.2275, 0.0952], ["H", "4a", 0.1741, 0.343, 0.3553], ["H", "4a", 0.2526, 0.027, 0.8688], ["H", "4a", 0.2851, 0.2708, 0.6205], ["H", "4a", 0.3322, 0.0805, 0.5687], ["H", "4a", 0.3481, 0.3852, 0.6251], ["H", "4a", 0.372, 0.4957, 0.7604], ["H", "4a", 0.3837, 0.217, 0.0871], ["H", "4a", 0.4203, 0.175, 0.8297], ["H", "4a", 0.4569, 0.0578, 0.4768], ["H", "4a", 0.438, 0.1004, 0.0875], ["H", "4a", 0.4643, 0.1643, 0.5812], ["H", "4a", 0.4579, 0.3551, 0.377], ["O", "4a", 0.3078, 0.1591, 0.3624], ["N", "4a", 0.2144, 0.3637, 0.7522], ["N", "4a", 0.3947, 0.4662, 0.8729], ["S", "4a", 0.2704, 0.3966, 0.0658]], "relaxed_in": "r²SCAN+rVV10", "starting_structure": "a measured one from the Crystallography Open Database"}, "ground_state": {"method": "r²SCAN+rVV10", "program": "our DFT code", "energy_above_hull_meV_per_atom": 157, "magnetic_order": "none"}, "notes_on_the_results": {"notes": ["What a shell has below the lowest energy that is counted, as in the 2s bands of N, O and F, is left out, so its count can be short. That limit may run through a band here, so the marks and centres of H 1s and N 2p may depend on it."]}, "run_times": {"this_property": ["Our DFT code, r²SCAN+rVV10 single point with density of states (70 atoms, 48 k-points, 7×7×7 k-mesh for the density of states): 3.1 min on 16 vCPUs (AMD EPYC)."]}}